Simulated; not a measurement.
{"formula": "CsRb2Sb2Cl9", "space_group": "P-3m1", "property": "electric field gradients and quadrupole couplings", "method": {"name": "r²SCAN+rVV10", "program": "dft", "known_error": "In our tests on 74 crystals, 83 quadrupole couplings of various elements lay typically 10% from the measured ones, and within 25% four times in five, though small ones can be far off."}, "notes": ["The gradients are for atoms at rest. Vzz is the tensor's principal value of largest size. A coupling is the size of eQVzz/h, for the isotope's tabulated quadrupole moment Q (Stone, IAEA, INDC(NDS)-0833, 2021). A site's number counts its element's sites in the structure's order.", "Spin–orbit coupling is left out, which can move the gradients at and beside Sb. In our tests it moved some heavy elements' by next to nothing, and Bi's in Bi₂Se₃ by over half.", "The remaining notes are on the crystal's structure and ground state.", "The gap of a halide in r²SCAN+rVV10 is typically 25 to 35% too narrow, by our tests.", "With spin–orbit coupling a gap in r²SCAN+rVV10 is usually too narrow, so it needn't be nearer the real one than the gap without."], "structure": {"cell": {"a": 7.435, "c": 9.109}, "sites": [["Cs", "1a", 0, 0, 0], ["Rb", "2d", "1/3", "2/3", 0.3341], ["Sb", "2d", "1/3", "2/3", 0.8064], ["Cl", "3e", 0.5, 0, 0], ["Cl", "6i", 0.1707, 0.8293, 0.6557]], "relaxed_in": "r²SCAN+rVV10", "starting_structure": "a calculated one, made by putting other elements into a structure from the Materials Project or the Crystallography Open Database and relaxing it with the learned potential PET-OMat"}, "values": {"sites": {"Cs": {"Vzz_1e21_V_per_m2": 0.75, "asymmetry": 0.0, "isotope": "133Cs", "quadrupole_coupling_size_MHz": 0.062, "highest_NQR_line_MHz": 0.013}, "Rb": {"Vzz_1e21_V_per_m2": -0.21, "asymmetry": 0.0, "isotope": "87Rb", "quadrupole_coupling_size_MHz": 0.666, "highest_NQR_line_MHz": 0.333}, "Sb": {"Vzz_1e21_V_per_m2": -5.47, "asymmetry": 0.0, "isotope": "121Sb", "quadrupole_coupling_size_MHz": 71.8, "highest_NQR_line_MHz": 21.5}, "Cl1": {"Vzz_1e21_V_per_m2": 11.0, "asymmetry": 0.01, "Vzz_axis": "towards a neighbouring Sb", "isotope": "35Cl", "quadrupole_coupling_size_MHz": 21.7, "highest_NQR_line_MHz": 10.8}, "Cl2": {"Vzz_1e21_V_per_m2": 12.9, "asymmetry": 0.03, "Vzz_axis": "towards a neighbouring Sb", "isotope": "35Cl", "quadrupole_coupling_size_MHz": 25.5, "highest_NQR_line_MHz": 12.7}}}, "ground_state": {"method": "r²SCAN+rVV10", "program": "dft", "energy_above_hull_meV_per_atom": 7, "magnetic_order": "none"}, "notes_on_the_results": {"notes": ["By Löwdin's projections, Cl1's p orbital along the axis of Vzz holds 1.68 electrons, and the two across it 1.91 each on average; Cl2's p orbital along the axis of Vzz holds 1.64 electrons, and the two across it 1.92 each on average. These counts move charge from anions to cations, so they compare only between sites with like neighbours, and to about 0.03 electron. In our tests such counts followed large changes of a gradient, but not always those of about 10%."]}, "run_times": {"this_property": ["r²SCAN+rVV10 single point with electric field gradients (14 atoms, 100 k-points): 42 s on 4 vCPUs (Intel Xeon).", "r²SCAN+rVV10 single point (14 atoms, 100 k-points): 50 s on 4 vCPUs (Intel Xeon).", "Together these used 6.1 vCPU-minutes."]}}